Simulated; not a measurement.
{"formula": "CsPd2S3", "space_group": "R-3m", "property": "relaxed structure and formation energy", "method": {"name": "r²SCAN+rVV10", "program": "dft"}, "notes": ["A learned potential took the relaxation's first steps, and DFT finished it. No distortion of lower symmetry was looked for, except any that an order of spins or orbitals brings, so the crystal may be unstable against one.", "The hull is built from a list of measured and predicted phases of these elements, in the same method. Most of those were relaxed by a learned potential and then loosely by DFT, which in a few left the potential's cell as it was.", "In our tests the cohesive energies of 22 transition metals missed by 0.4 eV per atom on average, and a compound carries its elements' errors in proportion.", "A label such as Pd1 counts that element's sites, in the structure's order.", "The formation energy is relative to bcc Cs, fcc Pd (ferromagnetic in r²SCAN+rVV10, unlike the real metal; the moments lower that metal by about 10 meV per Pd atom) and orthorhombic S₈.", "Our list of phases has no other structure of this formula, so none was compared.", "The gap in r²SCAN+rVV10 is typically 20 to 30% too narrow, by our tests."], "structure": {"cell": {"a": 6.98, "c": 21.165}, "sites": [["Cs", "6c", 0, 0, 0.1951], ["Pd", "3a", 0, 0, 0], ["Pd", "9e", 0.5, 0, 0], ["S", "18h", 0.1631, 0.8369, 0.6087]], "relaxed_in": "r²SCAN+rVV10", "before_relaxation": {"source": "a calculated one from the Alexandria database", "space_group": "R-3m", "cell": {"a": 7.153, "c": 21.405}, "sites": [["Cs", "6c", 0, 0, 0.1937], ["Pd", "3a", 0, 0, 0], ["Pd", "9e", 0.5, 0, 0], ["S", "18h", 0.1626, 0.8374, 0.6115]]}}, "values": {"formation_energy_eV_per_atom": -0.752, "energy_above_hull_meV_per_atom": 6, "cohesive_energy_eV_per_atom": 3.9, "band_gap_eV": 1.16, "gap_is_direct": false, "least_direct_gap_eV": 1.17, "density_g_per_cm3": 4.93, "volume_Å3_per_atom": 24.8, "magnetic_order": "none", "dimensions_of_bonding": 3, "is_polar": false, "nearest_neighbours_Å": {"Pd–S": 2.34, "Cs–Pd": 3.55}, "neighbours": {"Cs": "3 Pd at 3.55 Å, 9 S (3 at 3.56 and 6 at 3.88 Å) and 3 Cs at 4.21 Å [3 more S at 4.60 Å]", "Pd1": "6 S at 2.40 Å [PdS₆ octahedron, angles 84 to 96°]", "Pd2": "4 S at 2.34 Å, 6 Pd at 3.49 Å and 2 Cs at 3.55 Å", "S": "3 Pd (2 at 2.34 and 1 at 2.40 Å) and 3 Cs (1 at 3.56 and 2 at 3.88 Å)"}, "lowest_mixture_of_other_formulas": [{"formula": "Cs2Pd3S4", "space_group": "Fmmm", "share_of_atoms": 0.625, "formation_energy_eV_per_atom": -0.896, "structure_is_from": "the Materials Project"}, {"formula": "PdS", "space_group": "P4_2/m", "share_of_atoms": 0.222, "formation_energy_eV_per_atom": -0.469, "structure_is_from": "the Materials Project"}, {"formula": "Cs2PdS8", "space_group": "I4_1/acd", "share_of_atoms": 0.153, "formation_energy_eV_per_atom": -0.615, "structure_is_by_analogy": true}], "energy_above_that_mixture_meV_per_atom": 6}, "notes_on_the_results": {"notes": ["Through its 6 S, Pd1 shares edges with 6 Pd. Through its 4 S, Pd2 shares edges with 2 Pd, and corners with 4 Pd (Pd–S–Pd 96°). That count leaves out Cs.", "The relaxed crystal is itself among the listed phases, one from Alexandria.", "No moments survive from a start with parallel spins.", "The band gap is indirect, from the zone-boundary point k = (0.5, 0, 0.5) to the zone-boundary point k = (0, 0.5, 1). The least direct gap lies at the zone-boundary point k = (0, 0.5, 1). Here k is in the reciprocal axes of the conventional cell."], "on_the_method": {"known_error": "On compounds with a large volume per atom in our tests, it missed measured formation enthalpies by 0.06 eV per atom and volumes by 1.7% on average. Its competing phases and elements may have used any of our builds. Put on one zero, their energies agreed within 0.13 meV per atom in nine of ten, but about one magnetic run in fifty ended in another state."}}, "run_times": {"relaxation_and_ground_state": ["The learned potential PET-MAD, first guess at the structure, which DFT may not use (12 atoms): 12 s on 4 vCPUs (AMD EPYC).", "r²SCAN+rVV10 single point, 2 runs (12 atoms): 21 s (162 k-points) and 30 s (50 k-points, spin-polarised) on 4 vCPUs (Intel Xeon).", "r²SCAN+rVV10 relaxation (12 atoms, 50 k-points, 5 steps): 5 s on 16 vCPUs (AMD EPYC).", "r²SCAN+rVV10 single point with band energies, 2 runs (12 atoms, 50 k-points): 23 s (bands at 24 k-points) and 25 s (bands at 30 k-points) on 4 vCPUs (Intel Xeon).", "Together these used 8.7 vCPU-minutes."]}}